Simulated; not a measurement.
{"formula": "C12H8FeN10", "space_group": "C2/m", "property": "Seebeck coefficient against doping and temperature", "of": {"carriers": "holes"}, "method": {"name": "Boltzmann equation at a constant relaxation time, on HSE06's bands with spin–orbit coupling, as our own script fitted them to its levels and r²SCAN's", "program": "The DFT code and BoltzTraP2 26.3.1", "known_error": "In our only tests with gaps over 1 eV in r²SCAN, on three oxides and TiCoSb, whose gaps reach 2.2 eV, it fell short of all 14 measured coefficients, typically by a third."}, "notes": ["BoltzTraP2 interpolated the bands from 220 k-points that symmetry leaves distinct, and misses further points near the edges by about 4 meV.", "Each mass is that of one parabolic band with as many holes and the same conductivity or Seebeck coefficient.", "While one sign of carrier conducts, the coefficient depends on how the relaxation time changes with energy, and not on its length. The second set of values has scattering in proportion to the density of states, which in doped crystals missed measurements by more, nearly always falling short, and sometimes had the wrong sign.", "The highest power factor is sought among the dopings of 10¹⁷ to 10²¹ per cm³ that give the coefficient the carriers' own sign, and leave the Fermi level within 0.5 eV of the gap.", "Doping only moves the Fermi level in the static crystal's bands, which is crude at 10²¹ per cm³. Phonon drag and polarons are left out, and whether the crystal can be so doped or so heated isn't calculated.", "The remaining notes are on the crystal's structure and ground state.", "The gap in r²SCAN+rVV10 is typically 20 to 30% too narrow, by our tests."], "caution": "Some of these results are doubtful; see the notes after them.", "structure": {"cell": {"a": 16.373, "b": 7.068, "c": 6.186, "beta": 106.56}, "sites": [["Fe", "2a", 0, 0, 0], ["C", "4i", 0.1249, 0, 0.7529], ["C", "4i", 0.2048, 0, 0.7173], ["C", "4i", 0.2586, 0, 0.1149], ["C", "4i", 0.2746, 0, 0.9059], ["C", "8j", 0.0541, 0.3427, 0.3058], ["N", "4i", 0.114, 0, 0.9596], ["N", "4i", 0.1809, 0, 0.1418], ["N", "4i", 0.4187, 0, 0.5894], ["N", "8j", 0.0336, 0.1967, 0.2207], ["H", "4i", 0.0673, 0, 0.6141], ["H", "4i", 0.2092, 0, 0.5454], ["H", "4i", 0.3101, 0, 0.2708], ["H", "4i", 0.3393, 0, 0.895]], "relaxed_in": "r²SCAN+rVV10", "starting_structure": "a measured one from the Crystallography Open Database"}, "values": {"net_doping_per_cm3": [1e+18, 1e+19, 1e+20, 1e+21], "seebeck_coefficient_microvolt_per_K": {"300 K": [729, 531, 332, 132], "600 K": [766, 568, 368, 162], "900 K": [779, 581, 381, 175]}, "seebeck_coefficient_with_scattering_by_density_of_states_microvolt_per_K": {"300 K": [722, 524, 327, 141], "600 K": [775, 577, 378, 175], "900 K": [788, 589, 390, 184]}, "seebeck_coefficient_by_axis_microvolt_per_K": {"best conducting": {"300 K": [734, 535, 336, 135], "600 K": [769, 570, 371, 164], "900 K": [780, 582, 383, 176]}, "second": {"300 K": [681, 483, 285, 89], "600 K": [727, 528, 329, 127], "900 K": [750, 552, 353, 151]}, "third": {"300 K": [686, 488, 289, 92], "600 K": [736, 538, 339, 141], "900 K": [769, 571, 373, 175]}}, "conductivity_over_relaxation_time_1e18_per_ohm_m_s": {"300 K": [0.016, 0.16, 1.6, 17], "600 K": [0.016, 0.16, 1.6, 16], "900 K": [0.015, 0.15, 1.5, 14]}, "conductivity_over_relaxation_time_by_axis_1e18_per_ohm_m_s": {"best conducting": {"300 K": [0.043, 0.43, 4.4, 48], "600 K": [0.046, 0.46, 4.6, 46], "900 K": [0.042, 0.42, 4.2, 40]}, "second": {"300 K": [0.0033, 0.033, 0.33, 2.6], "600 K": [0.0024, 0.024, 0.23, 2.0], "900 K": [0.0019, 0.019, 0.18, 1.6]}, "third": {"300 K": [0.00076, 0.0076, 0.074, 0.6], "600 K": [0.00057, 0.0057, 0.056, 0.49], "900 K": [0.00047, 0.0047, 0.047, 0.42]}}, "fermi_level_below_the_valence_band_top_eV": {"300 K": [-0.16, -0.1, -0.04, 0.04], "600 K": [-0.36, -0.24, -0.12, 0.02], "900 K": [-0.57, -0.39, -0.21, -0.01]}, "conductivity_mass_in_electron_masses": {"300 K": [1.8, 1.8, 1.8, 1.7], "600 K": [1.7, 1.7, 1.7, 1.7], "900 K": [1.9, 1.9, 1.9, 2.0]}, "seebeck_mass_in_electron_masses": {"300 K": [6.2, 6.2, 6.1, 5.1], "600 K": [4.1, 4.1, 4.1, 3.4], "900 K": [3.0, 3.0, 3.0, 2.6]}, "highest_power_factor_over_relaxation_time_1e10_W_per_m_K2_s": {"300 K": 31, "600 K": 43, "900 K": 44}, "doping_at_that_power_factor_per_cm3": {"300 K": 7e+20, "600 K": 8e+20, "900 K": 8e+20}, "seebeck_coefficient_at_that_power_factor_microvolt_per_K": {"300 K": 169, "600 K": 187, "900 K": 193}, "gap_of_these_bands_eV": 2.9}, "ground_state": {"method": "r²SCAN+rVV10", "program": "dft", "energy_above_hull_meV_per_atom": 322, "magnetic_order": "none"}, "notes_on_the_results": {"notes": ["The bands are r²SCAN's, corrected by a fit to HSE06's own levels at 36 k-points. Near the edges the fit misses a point that is left out of it by about 6 meV, on average.", "The bands have a gap of 2.90 eV, against a gap of 1.59 eV in r²SCAN with spin–orbit coupling.", "Within 0.3 eV of their top, the valence bands have maxima at the zone-boundary point k = (0.5, 0.5, 0) (one valley) and at the zone-boundary point k = (0, 0, 0.5) (one valley, 0.03 eV lower). Here k is in the reciprocal axes of the conventional cell. Valleys with a barrier of under 15 meV between them count as one.", "The values without an axis are for grains of all orientations side by side. In so low a symmetry the axes are the conductivity's principal ones, which are found anew at each doping and temperature. It can conduct under 5% as well along the second and along the third as it does at best, so the coefficient there is of little use.", "The remaining notes are on the crystal's structure and ground state.", "Its volume ends 12% smaller than in the measured structure from which it began. The calculation leaves out thermal and zero-point expansion.", "An atom of Fe has a shortest bond of 1.92 Å, against 2.15 in the starting structure. So it may have ended in a lower spin state than the real crystal's, and then the structure, moments and gap aren't the real one's."]}, "run_times": {"this_property": ["r²SCAN single point (31 atoms, 32 k-points): 13 s on 4 vCPUs (AMD EPYC).", "r²SCAN single point (31 atoms, 120 k-points): 10 s on 16 vCPUs (AMD EPYC).", "r²SCAN single point with band energies, 3 runs (31 atoms, 32 k-points): from 6 s (bands at 10 k-points) to 10 s (bands at 68 k-points) on 16 vCPUs (AMD EPYC), summing to 23 s.", "r²SCAN+SOC single point with band energies, 5 runs (31 atoms, 32 k-points): from 18 s (bands at 6 k-points) to 45 s (bands at 89 k-points) on 16 vCPUs (AMD EPYC), summing to 2.6 min.", "Gaussian-process model of a hybrid's correction to the bands, 3 runs: 1 s each on 4 vCPUs (Intel Xeon), summing to 3 s.", "HSE06+SOC single point with band energies, 2 runs (31 atoms, 15 k-points, light settings): 1.9 min (bands at 12 k-points) and 2.2 min (bands at 18 k-points) on 16 vCPUs (AMD EPYC).", "BoltzTraP2, band interpolation and Boltzmann transport (31 atoms, 7 bands, 220 irreducible k-points): 3 s on 4 vCPUs (Intel Xeon).", "BoltzTraP2, band interpolation and search for valleys (31 atoms, 7 bands, 220 irreducible k-points): 2 s on 4 vCPUs (Intel Xeon).", "Together these used 2.0 vCPU-hours."]}}